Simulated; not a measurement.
{"series": "Capture at the (+1/0) level of Ta_Hf in Hf₀.₅Zr₀.₅O₂ in hafnia's polar orthorhombic form, with Hf and Zr in alternate (001) planes, alone and with a neighbouring defect", "what_changes": "the neighbour", "about": "These values are gathered from the members' own records, and the series may have further members that aren't given here. A pair of members is compared in the methods that have both. The methods disagree on it if two put it in opposite orders, each by more than any stated margin, and it's otherwise too close to tell if one is within that margin. Signs are counted likewise. A percentage is null where the mean size is within the margin. Agreement between methods doesn't show that they're right.", "quantities": [{"quantity": "the level above the valence band, in eV", "methods_and_checks": ["DFT, in supercells of 120 to 224 sites, with the screened hybrid HSE06, r²SCAN with 1/ε∞ of exact exchange (DD-r²SCAN), the middle-range hybrid HISS and plain r²SCAN. Each has its own band edges and its own curves, along the line between the two charges' minima. A small v is a vacancy. HSE06's levels passed their lab check, missing 55 measured ones, mostly in Si, Ge and GaN, by 0.13 eV on average (10% of the gap), while HISS's and r²SCAN's failed it. HSE06's differences within a host missed by 0.14 eV, nearly their own mean size, its only three in oxides were about 0.4 eV too shallow, and no gate oxide or silicon nitride was checked."], "members": [{"member": "Ta_Hf", "HSE06": 4.66, "DD-r²SCAN": 4.99, "HISS": 5.17, "r²SCAN": 3.94}, {"member": "Ta_Hf–v_Hf", "note": "Its own record has further notes.", "HSE06": 1.48, "DD-r²SCAN": 1.67, "HISS": 2.0}, {"member": "Ta_Hf–v_O", "HSE06": 4.53, "DD-r²SCAN": 4.88, "HISS": 5.14, "r²SCAN": 3.74}, {"member": "Ta_Hf–H_i", "note": "+1 is never the stable charge. Its own record has further notes.", "HSE06": 3.04, "DD-r²SCAN": 3.43, "HISS": 3.79, "r²SCAN": 2.15}, {"member": "F_O–Ta_Hf", "note": "Its own record has further notes.", "HSE06": 4.92, "DD-r²SCAN": 5.39, "HISS": 5.76, "r²SCAN": 4.1}, {"member": "Al_Hf–Ta_Hf", "HSE06": 0.91, "DD-r²SCAN": 1.33}, {"member": "Al_Zr–Ta_Hf", "note": "Its own record has further notes. The search for starts, in HSE06 or r²SCAN, met a state well under its own lowest Al_Zr–Ta_Hf(+1), at this charge or another, in which the host had rearranged further or another defect had formed. That state wasn't taken as a start.", "HSE06": 0.9, "DD-r²SCAN": 1.33, "HISS": 1.47}, {"member": "Si_Hf–Ta_Hf", "note": "0 is never the stable charge.", "HSE06": 4.89, "DD-r²SCAN": 5.23, "HISS": 5.43, "r²SCAN": 4.15}, {"member": "Sc_Hf–Ta_Hf", "note": "Its own record has further notes. It's outside the gap in r²SCAN.", "HSE06": 0.59, "DD-r²SCAN": 1.0, "HISS": 1.12, "r²SCAN": -0.03}, {"member": "Ga_Hf–Ta_Hf", "note": "Its own record has further notes. The search for starts, in HSE06 or r²SCAN, met a state well under its own lowest Ga_Hf–Ta_Hf(+1), at this charge or another, in which the host had rearranged further or another defect had formed. That state wasn't taken as a start.", "HSE06": 0.73, "DD-r²SCAN": 1.16, "HISS": 1.28}, {"member": "Sr_Hf–Ta_Hf", "note": "0 is never the stable charge. Its own record has further notes.", "HSE06": 1.28, "DD-r²SCAN": 1.45, "HISS": 1.84, "r²SCAN": 0.25}, {"member": "Ta_Hf–Y_Hf", "note": "Its own record has further notes. It's outside the gap in r²SCAN. The search for starts, in HSE06 or r²SCAN, met a state well under its own lowest Ta_Hf–Y_Hf(+1), at this charge or another, in which the host had rearranged further or another defect had formed. That state wasn't taken as a start.", "HISS": 0.9, "r²SCAN": -0.09}, {"member": "Ta_Hf–Y_Zr", "note": "Its own record has further notes. It's outside the gap in r²SCAN. The search for starts, in HSE06 or r²SCAN, met a state well under its own lowest Ta_Hf–Y_Zr(+1), at this charge or another, in which the host had rearranged further or another defect had formed. That state wasn't taken as a start.", "DD-r²SCAN": 0.86, "HISS": 0.96, "r²SCAN": -0.08}, {"member": "La_Hf–Ta_Hf", "note": "Its own record has further notes. The search for starts, in HSE06 or r²SCAN, met a state well under its own lowest La_Hf–Ta_Hf(+1), at this charge or another, in which the host had rearranged further or another defect had formed. That state wasn't taken as a start.", "HSE06": 0.62, "DD-r²SCAN": 0.98, "HISS": 1.04, "r²SCAN": 0.02}, {"member": "La_Zr–Ta_Hf", "note": "Its own record has further notes. The search for starts, in HSE06 or r²SCAN, met a state well under its own lowest La_Zr–Ta_Hf(+1), at this charge or another, in which the host had rearranged further or another defect had formed. That state wasn't taken as a start.", "HSE06": 0.62, "DD-r²SCAN": 0.99, "HISS": 1.05, "r²SCAN": 0.03}]}, {"quantity": "the mean of the two charges' relaxation energies, in eV", "methods_and_checks": ["DFT, in supercells of 120 to 224 sites, with the screened hybrid HSE06, r²SCAN with 1/ε∞ of exact exchange (DD-r²SCAN), the middle-range hybrid HISS and plain r²SCAN. Each has its own band edges and its own curves, along the line between the two charges' minima. A small v is a vacancy. These missed their lab check: 20 in HSE06, mostly in GaN, were too large by 0.17 eV on average (53% of their mean), as an offset and not a factor, though changes within a host were good to 28%."], "members": [{"member": "Ta_Hf", "note": "r²SCAN's rests on an extended curve.", "HSE06": 0.89, "DD-r²SCAN": 0.94, "HISS": 1.01, "r²SCAN": 0.74}, {"member": "Ta_Hf–v_Hf", "note": "Its own record has further notes.", "HSE06": 3.21, "DD-r²SCAN": 3.37, "HISS": 3.74, "r²SCAN": 2.57}, {"member": "Ta_Hf–v_O", "HSE06": 0.76, "DD-r²SCAN": 0.8, "r²SCAN": 0.68}, {"member": "Ta_Hf–H_i", "note": "+1 is never the stable charge. Its own record has further notes. r²SCAN's rests on an extended curve.", "HSE06": 2.71, "DD-r²SCAN": 2.84, "HISS": 3.03, "r²SCAN": 2.44}, {"member": "F_O–Ta_Hf", "note": "Its own record has further notes.", "HSE06": 1.25, "DD-r²SCAN": 1.35, "HISS": 1.4, "r²SCAN": 1.05}, {"member": "Al_Hf–Ta_Hf", "note": "HSE06's, DD-r²SCAN's and r²SCAN's rest on an extended curve.", "HSE06": 1.4, "HISS": 1.6, "r²SCAN": 1.14}, {"member": "Al_Zr–Ta_Hf", "note": "Its own record has further notes. HSE06's and r²SCAN's rest on an extended curve.", "DD-r²SCAN": 1.48, "HISS": 1.61, "r²SCAN": 1.18}, {"member": "Si_Hf–Ta_Hf", "note": "0 is never the stable charge. r²SCAN's rests on an extended curve.", "DD-r²SCAN": 0.91, "HISS": 0.98, "r²SCAN": 0.7}, {"member": "Sc_Hf–Ta_Hf", "note": "Its own record has further notes. HSE06's, DD-r²SCAN's and r²SCAN's rest on an extended curve.", "HSE06": 1.16, "DD-r²SCAN": 1.27, "HISS": 1.4}, {"member": "Ga_Hf–Ta_Hf", "note": "Its own record has further notes. HSE06's, DD-r²SCAN's and r²SCAN's rest on an extended curve.", "HSE06": 1.28, "DD-r²SCAN": 1.39, "HISS": 1.52, "r²SCAN": 0.96}, {"member": "Sr_Hf–Ta_Hf", "note": "0 is never the stable charge. Its own record has further notes. HSE06's, DD-r²SCAN's, HISS's and r²SCAN's rest on an extended curve. In r²SCAN the relaxation energy of Sr_Hf–Ta_Hf(+1) is from a calculated point that the curves leave out, where the carrier has partly spread.", "HSE06": 3.45, "DD-r²SCAN": 3.52, "HISS": 4.05}, {"member": "Ta_Hf–Y_Hf", "note": "Its own record has further notes. HSE06's, DD-r²SCAN's and r²SCAN's rest on an extended curve.", "HSE06": 1.25, "DD-r²SCAN": 1.28, "HISS": 1.33}, {"member": "Ta_Hf–Y_Zr", "note": "Its own record has further notes. HSE06's, DD-r²SCAN's, HISS's and r²SCAN's rest on an extended curve.", "HSE06": 1.15, "DD-r²SCAN": 1.23, "HISS": 1.37}, {"member": "La_Hf–Ta_Hf", "note": "Its own record has further notes. HSE06's, DD-r²SCAN's, HISS's and r²SCAN's rest on an extended curve.", "DD-r²SCAN": 1.41, "HISS": 1.56}, {"member": "La_Zr–Ta_Hf", "note": "Its own record has further notes. HSE06's, DD-r²SCAN's and r²SCAN's rest on an extended curve.", "DD-r²SCAN": 1.41, "HISS": 1.53}]}, {"quantity": "the classical barrier to capturing an electron, in eV, where the level is in the gap and the curves give one under 2.5", "methods_and_checks": ["DFT, in supercells of 120 to 224 sites, with the screened hybrid HSE06, r²SCAN with 1/ε∞ of exact exchange (DD-r²SCAN), the middle-range hybrid HISS and plain r²SCAN. Each has its own band edges and its own curves, along the line between the two charges' minima. A small v is a vacancy. These missed their lab check: half of 16 in HSE06 were 0.12 to 2.3 eV where the measured activation energy is under 0.09, so a high one doesn't show that the real capture is slow."], "members": [{"member": "Ta_Hf", "note": "HSE06's, DD-r²SCAN's and r²SCAN's rest on an extended curve.", "HSE06": 0.01, "DD-r²SCAN": 0.05, "HISS": 0.04, "r²SCAN": 0.01}, {"member": "Ta_Hf–v_Hf", "note": "Its own record has further notes. HSE06's, DD-r²SCAN's, HISS's and r²SCAN's rest on an extended curve.", "HSE06": 0.01, "DD-r²SCAN": 0.0, "HISS": 0.03, "r²SCAN": 0.0}, {"member": "Ta_Hf–v_O", "note": "HSE06's and r²SCAN's rest on an extended curve.", "HSE06": 0.05, "r²SCAN": 0.0}, {"member": "Ta_Hf–H_i", "note": "+1 is never the stable charge. Its own record has further notes. r²SCAN's rests on an extended curve.", "DD-r²SCAN": 0.06}, {"member": "F_O–Ta_Hf", "note": "Its own record has further notes.", "DD-r²SCAN": 0.04}, {"member": "Al_Hf–Ta_Hf"}, {"member": "Al_Zr–Ta_Hf", "note": "Its own record has further notes."}, {"member": "Si_Hf–Ta_Hf", "note": "0 is never the stable charge. DD-r²SCAN's, HISS's and r²SCAN's rest on an extended curve.", "HSE06": 0.0, "DD-r²SCAN": 0.02, "HISS": 0.0, "r²SCAN": 0.05}, {"member": "Sc_Hf–Ta_Hf", "note": "Its own record has further notes. HSE06's is over 2.5."}, {"member": "Ga_Hf–Ta_Hf", "note": "Its own record has further notes."}, {"member": "Sr_Hf–Ta_Hf", "note": "0 is never the stable charge. Its own record has further notes. HSE06's, DD-r²SCAN's and HISS's rest on an extended curve.", "HSE06": 0.0, "DD-r²SCAN": 0.01, "HISS": 0.0}, {"member": "Ta_Hf–Y_Hf", "note": "Its own record has further notes. HSE06's rests on an extended curve."}, {"member": "Ta_Hf–Y_Zr", "note": "Its own record has further notes."}, {"member": "La_Hf–Ta_Hf", "note": "Its own record has further notes."}, {"member": "La_Zr–Ta_Hf", "note": "Its own record has further notes."}]}, {"quantity": "the classical barrier to capturing a hole, in eV, where the level is in the gap and the curves give one under 2.5", "methods_and_checks": ["DFT, in supercells of 120 to 224 sites, with the screened hybrid HSE06, r²SCAN with 1/ε∞ of exact exchange (DD-r²SCAN), the middle-range hybrid HISS and plain r²SCAN. Each has its own band edges and its own curves, along the line between the two charges' minima. A small v is a vacancy. These missed their lab check: half of 16 in HSE06 were 0.12 to 2.3 eV where the measured activation energy is under 0.09, so a high one doesn't show that the real capture is slow."], "members": [{"member": "Ta_Hf", "note": "HSE06's is over 2.5."}, {"member": "Ta_Hf–v_Hf", "note": "Its own record has further notes."}, {"member": "Ta_Hf–v_O", "note": "HSE06's is over 2.5."}, {"member": "Ta_Hf–H_i", "note": "+1 is never the stable charge. Its own record has further notes.", "r²SCAN": 0.0}, {"member": "F_O–Ta_Hf", "note": "Its own record has further notes. HSE06's is over 2.5."}, {"member": "Al_Hf–Ta_Hf", "note": "HSE06's, DD-r²SCAN's and r²SCAN's rest on an extended curve.", "HSE06": 0.03, "DD-r²SCAN": 0.0, "HISS": 0.0}, {"member": "Al_Zr–Ta_Hf", "note": "Its own record has further notes. HSE06's, DD-r²SCAN's and r²SCAN's rest on an extended curve.", "HSE06": 0.04, "DD-r²SCAN": 0.0, "HISS": 0.0}, {"member": "Si_Hf–Ta_Hf", "note": "0 is never the stable charge. HSE06's is over 2.5."}, {"member": "Sc_Hf–Ta_Hf", "note": "Its own record has further notes. HSE06's and DD-r²SCAN's rest on an extended curve.", "HSE06": 0.06, "DD-r²SCAN": 0.01, "HISS": 0.01}, {"member": "Ga_Hf–Ta_Hf", "note": "Its own record has further notes. HSE06's, DD-r²SCAN's and r²SCAN's rest on an extended curve.", "HSE06": 0.05, "DD-r²SCAN": 0.01, "HISS": 0.01}, {"member": "Sr_Hf–Ta_Hf", "note": "0 is never the stable charge. Its own record has further notes."}, {"member": "Ta_Hf–Y_Hf", "note": "Its own record has further notes. HSE06's, DD-r²SCAN's and HISS's rest on an extended curve.", "DD-r²SCAN": 0.03, "HISS": 0.03}, {"member": "Ta_Hf–Y_Zr", "note": "Its own record has further notes. HSE06's, DD-r²SCAN's and HISS's rest on an extended curve.", "HSE06": 0.08, "DD-r²SCAN": 0.02, "HISS": 0.03}, {"member": "La_Hf–Ta_Hf", "note": "Its own record has further notes. HSE06's, DD-r²SCAN's, HISS's and r²SCAN's rest on an extended curve.", "HSE06": 0.09, "DD-r²SCAN": 0.01, "HISS": 0.03}, {"member": "La_Zr–Ta_Hf", "note": "Its own record has further notes. HSE06's, DD-r²SCAN's and r²SCAN's rest on an extended curve.", "HSE06": 0.07, "DD-r²SCAN": 0.01, "HISS": 0.02}]}]}